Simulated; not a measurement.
{"formula": "MgVF6", "space_group": "C2", "property": "refractive index and optical absorption", "method": {"name": "r²SCAN+U by independent particles, moved to HSE06's gap, without excitons, local fields, phonons or spin–orbit coupling", "program": "dft", "known_error": "We have no test on magnets, and in our tests on 54 other crystals with direct gaps over 1.2 eV, it missed the refractive index measured below the gap by 3% on average."}, "notes": ["The onsets share the error of HSE06's gap. In our tests on 44 magnetic insulators of 3d metals, HSE06 missed the measured gap, mostly an edge of absorption, by 0.7 eV on average, and was usually too wide.", "Coordinates of k are in the reciprocal axes of the conventional cell.", "The remaining notes are on the crystal's structure and ground state.", "In our tests on five chlorides and bromides, the gap in r²SCAN with a U was up to 1.5 eV too narrow. We have tested no fluoride, whose gap may be several eV too narrow.", "r²SCAN+U can choose the wrong magnetic order, or give one to a crystal that really has none.", "A U can give moments to a compound with one d electron that really has none, as it does the metal SrVO₃, and VO₂, whose ions really pair.", "With a U, an order of the d orbitals can distort a crystal far more than it really does."], "caution": "Some of these results are doubtful; see the notes after them.", "values": {"refractive_index_at_long_wavelengths": 1.58, "electronic_permittivity": 2.49, "refractive_index_at_589_nm": 1.6, "refractive_index_at_589_nm_by_polarisation": {"at 25° from a": 1.58, "along b": 1.6, "at 24° from c": 1.62}, "birefringence_at_long_wavelengths": 0.037, "birefringence_at_589_nm": 0.039, "abbe_number": 38, "onset_of_direct_absorption_at_1_per_μm_eV": 3.47, "onset_above_band_gap_eV": 0.24, "onset_of_direct_absorption_at_10_per_μm_eV": 5.99, "direct_absorption_at_589_nm_per_μm": 0, "efficiency_of_an_ideal_solar_cell_0.5_μm_thick_by_direct_absorption_percent": 1.0}, "structure": {"cell": {"a": 4.869, "b": 8.257, "c": 4.569, "beta": 90.59}, "sites": [["Mg", "2a", 0, 0, 0], ["V", "2b", 0, 0.663, 0.5], ["F", "4c", 0.1393, 0.825, 0.2638], ["F", "4c", 0.1682, 0.5179, 0.2581], ["F", "4c", 0.1887, 0.1583, 0.258]], "relaxed_in": "r²SCAN+U (U = 1 eV on V)", "starting_structure": "a calculated one from the Alexandria database"}, "ground_state": {"method": "r²SCAN+U", "program": "dft", "energy_above_hull_meV_per_atom": 19, "magnetic_order": "ferromagnetic", "kind_of_order_is_decided_in_this_method": false}, "notes_on_the_results": {"notes": ["Every transition is moved up by 1.89 eV, which makes the least direct gap 3.23 eV, as in HSE06. That is also its band gap.", "The transition across r²SCAN+U's least direct gap, at the zone-boundary point k = (0, 1, 0), is forbidden or nearly so: its Kane energy 2|p|²/m is under 0.01 eV. No transition at that point up to 3.0 eV higher has a mean Kane energy of 1 eV.", "Some polarisation reaches 1 per μm at 3.41 eV, but from 3.65 to 5.73 eV none does, and only at 5.91 eV do they all. The first polarisation lies along b and the last along b, 0° apart. In between, the strongest absorption falls back to 0.00 per μm, at 3.83 eV.", "Up to 10 eV, the mean ε₂, smoothed by 0.1 eV, has a peak of 2.4 at 6.8 eV.", "The shift exceeds the gap that it corrects, so the strength of the absorption near the edge is uncertain. Where that absorption is strong, the index is uncertain too, even at long wavelengths. In a magnet one shift for all transitions is crude, and those within an ion's own shell, which colour many such crystals, are missing.", "A weaker band lies below the main absorption, and the onset at 1 per μm may be either's.", "The remaining notes are on the crystal's structure and ground state.", "The crystal's relaxation began in space group P312 with 8 atoms in the primitive cell, and didn't keep that symmetry.", "The crystal lies 19 meV per atom above another structure of this formula, one from the Materials Project in space group P-1.", "The magnetic order is undecided, since the lowest states are too close to rank with confidence.", "The gap depends on the order: in r²SCAN+U and on the same k-points, another state, with opposed spins and no net moment, has a gap that is 0.13 eV wider."]}, "run_times": {"this_property": ["HSE06 single point with band energies (8 atoms, 80 k-points, bands at 5 k-points, spin-polarised): 14 s on 16 vCPUs (AMD EPYC).", "r²SCAN+U single point with independent-particle optics (8 atoms, 384 k-points, 96-point k-mesh for the optics, 60 bands, k·p interpolation between the k-points, spin-polarised): 97 s on 4 vCPUs (Intel Xeon).", "r²SCAN+U single point with independent-particle optics (8 atoms, 384 k-points, 1 k-point for the optics, 16 empty bands, spin-polarised): 2.5 min on 4 vCPUs (Intel Xeon).", "Together these used 20 vCPU-minutes."]}}